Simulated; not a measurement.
{"material": "amorphous In₂O₃", "defect": "Ti in place of In", "method": "These results are calculated by density functional theory, in the hybrid HSE06 unless a key names another functional. The film is modelled by 6 periodic cells, with no surface, which were chosen from 8 for a low energy and a wide gap. First the learned potential PET-MAD-S 1.6 quenched them from the melt at about 60 K/ps, with springs to keep hot anions from pairing. r²SCAN then aged each by keeping whichever of over 100 local disturbances lowered it, and r²SCAN+rVV10 relaxed it to zero stress. Plain r²SCAN then relaxed its atoms once more. Each site is a random In atom of a cell. The film only relaxes about the defect, and isn't melted or annealed with it, so an impurity that was there during growth may be bonded otherwise. Our plane-wave PAW DFT code relaxed each charge at fixed volume and spin, first in r²SCAN (500 eV) from distorted starts and from the neighbouring charges' structures, and then in HSE06 (450 eV) from the best of those, at the k-point (¼, ¼, ¼), with Γ too for the band edges. Spin–orbit coupling and zero-point motion are left out. Charged cells have Kumagai and Oba's correction, and vertical levels that of Gake et al., both in our own code, with the film's dielectric constants from perturbation theory in r²SCAN, at Γ in one to three of its cells.", "known_error": "In our tests, mostly on vacancies, H and main-group guests in oxides and nitrides, a site's thermodynamic level in HSE06 moved by 0.05 eV in VASP at the same structures (root mean square), by 0.2 in a cell four times as large, and by 0.2 with 60% more starts, which moved a mean of six sites by 0.1. Most hardly moved, and a few by 1 eV or more. Those starts moved HSE06's vertical levels by 0.4 eV, and formation energies in both HSE06 and r²SCAN by 0.2, apart from two sites in Si₃N₄. Where we compared them, HSE06's gaps of such cells lay from about 1.5 eV under measured ones (SiO₂ and AlN) to about 1 over (Nb₂O₅), so whether a level near an edge is in a real film's gap isn't settled.", "check_against_measurements": "In HSE06, eleven vertical levels in amorphous oxides were 0.9 eV from measured absorption, photoemission and detrapping energies (root mean square), which misses our bar of 0.6, though an absorption also has the attraction that these leave out. The error in a change was 1.2 eV, against 2.1 for predicting none. HSE06's thermodynamic levels in two silicate glasses failed against redox potentials in melts: under 80% of pairs were in order, and changes were worse than predicting none. A melt compensates each charge and these cells don't, and the errors follow the defect's charge, by about 1 eV for each unit.", "definitions": "A level is the Fermi level at which two relaxed charges are equal in energy, whatever barrier lies between them. A vertical level keeps the atoms of its first charge, and has no attraction between electron and hole. Each method's edges are its own highest filled and lowest empty levels of the same cell with nothing added. They can be tail states, and they and the film's own traps can lie on the miscoordinated atoms that a fast quench leaves. U is the level at which a charge gains an electron less that at which it loses one. It is given only at sites where every carrier is on or beside the defect, and the spin on the Ti changes in both steps with no bond between anions made or broken, so its mean needn't be the difference of the mean levels. A carrier counts as spread if under about half of it lies in a sphere of 15 atoms' volume. So small a cell can't hold a shallow, hydrogen-like state. A state with no unpaired electron is spin-restricted. Each method has its own state of each charge, which is the lowest that it found, except that one with a spread carrier has to be 0.7 eV lower to count, and one with a carrier trapped elsewhere 0.5 eV. Charges that weren't tried can be lower, as the film itself can trap further carriers. A bond is any contact within 0.45 Å of the covalent radii's sum that no third atom bridges at over 80°. Formation energies have the Fermi level at the method's own valence edge, and exchange atoms with ω-Ti and tetragonal In. They leave out what the glass itself gained, where undoing the defect shows a gain. If the Ti held all the change, its formal valence would be the charge plus 3. An atom's spin or share is that in its Voronoi cell.", "charges_tried": ["+1", "0", "−1"], "site": "1 of 6", "place_angstrom": [1.84, 6.7, 9.29], "bonds_of_the_In_that_was_there_in_r2scan": "O at 2.12, O at 2.15, O at 2.15, O at 2.17, O at 2.22, O at 2.27 Å", "the_host_cells_atoms_by_number_of_bonds_in_r2scan": {"In": {"5": 13, "6": 28, "7": 1}, "O": {"3": 12, "4": 51}}, "structure_before_relaxing_made_from_the_r2scan_host": {"lattice_angstrom": [[11.032, 0.12, -0.12], [0.121, 11.403, -0.137], [-0.122, -0.139, 10.785]], "positions_angstrom": {"In1": [9.65, 4.87, 6.31], "In2": [7.88, 2.33, 7.94], "In3": [6.54, 10.0, 7.52], "In4": [6.27, 4.1, 5.9], "In5": [9.14, 10.82, 5.7], "In6": [10.49, 5.0, 2.98], "In7": [1.48, 9.78, 8.03], "In8": [4.71, 3.44, 9.56], "In9": [9.07, 2.32, 4.21], "In10": [7.63, 8.54, 10.56], "In11": [1.3, 7.07, 5.53], "In12": [3.9, 9.38, 10.35], "In13": [7.4, 5.58, 8.67], "In14": [5.98, 8.79, 2.44], "In15": [9.4, 11.39, 9.0], "In16": [10.43, 6.89, 0.0], "In17": [6.09, 0.4, -0.04], "In18": [8.51, 10.86, 2.52], "In19": [4.2, 5.75, 4.13], "In20": [5.63, 0.68, 4.68], "In21": [3.38, 11.33, 2.55], "In22": [8.11, 2.72, 0.98], "In23": [0.84, 10.87, 4.02], "In24": [10.73, 3.53, 9.24], "In25": [0.56, 1.65, 6.93], "In26": [2.47, 4.25, 6.71], "In27": [9.64, 7.98, 3.02], "In28": [0.61, 9.61, 0.47], "In29": [5.18, 3.11, 2.17], "In30": [4.46, 6.92, 7.6], "In31": [0.08, 1.75, 1.26], "In32": [7.37, 5.61, 2.56], "In33": [3.83, 9.44, 5.34], "In34": [2.07, 2.82, 3.87], "In35": [2.38, 7.63, 2.38], "In36": [2.73, 0.99, 10.05], "In37": [7.23, 7.51, 5.22], "In38": [3.84, 1.33, 7.13], "In39": [9.63, 8.28, 7.76], "In40": [2.28, 4.39, 0.65], "In41": [5.04, 6.34, 0.45], "O42": [11.32, 8.32, 9.04], "O43": [1.25, 2.34, 10.48], "O44": [8.19, 3.18, 5.94], "O45": [7.68, 1.35, 9.94], "O46": [2.03, 0.44, 7.96], "O47": [2.35, 4.81, 4.66], "O48": [10.49, 6.82, 6.45], "O49": [4.59, 5.3, 6.25], "O50": [3.22, 8.25, 8.75], "O51": [1.77, 9.74, 2.3], "O52": [2.76, 11.08, 4.61], "O53": [3.21, 3.07, 8.21], "O54": [5.43, 2.2, 6.05], "O55": [7.74, 0.29, 7.35], "O56": [4.25, 8.27, 1.21], "O57": [9.4, 1.28, 2.34], "O58": [3.17, 7.62, 4.33], "O59": [4.07, -0.02, 0.77], "O60": [2.27, 2.23, 5.83], "O61": [5.77, 9.8, 9.49], "O62": [5.76, 6.7, 9.25], "O63": [0.51, 6.91, 3.53], "O64": [2.31, 6.27, 7.27], "O65": [6.32, 3.76, 8.32], "O66": [4.71, 1.2, 9.24], "O67": [3.56, 5.47, -0.8], "O68": [9.75, 8.83, 0.98], "O69": [7.11, 10.25, 1.09], "O70": [8.75, 7.01, 9.4], "O71": [9.45, 6.16, 1.63], "O72": [8.15, 9.0, 6.35], "O73": [1.39, 7.55, 0.58], "O74": [6.29, 4.51, 0.84], "O75": [9.89, 3.36, 0.29], "O76": [3.86, 2.96, 0.55], "O77": [7.71, 0.51, 4.41], "O78": [5.44, 8.33, 6.4], "O79": [8.49, 3.82, 2.78], "O80": [10.48, 10.32, 7.35], "O81": [6.51, 1.6, 1.68], "O82": [0.45, 3.77, 7.38], "O83": [7.8, 9.0, 3.48], "O84": [1.85, 9.01, 6.16], "O85": [5.81, 4.33, 3.77], "O86": [10.61, 3.81, 4.65], "O87": [10.48, 0.92, 5.24], "O88": [7.49, 5.86, 6.55], "O89": [0.61, 5.17, 10.15], "O90": [10.02, 1.73, 8.23], "O91": [4.06, 1.83, 3.42], "O92": [5.01, 10.98, 6.34], "O93": [8.71, 6.36, 4.12], "O94": [8.34, 9.6, 8.96], "O95": [6.86, 7.3, 1.11], "O96": [2.03, 10.34, 10.03], "O97": [5.9, 6.99, 3.65], "O98": [10.11, 9.96, 3.85], "O99": [1.35, 1.07, 2.79], "O100": [1.04, 3.75, 2.24], "O101": [5.05, 10.3, 3.54], "O102": [3.52, 5.69, 2.01], "O103": [8.98, 4.29, 8.34], "O104": [10.66, 11.5, -0.05], "Ti105": [1.84, 6.7, 9.29]}}, "gap_in_hse06_ev": 2.2, "gap_in_r2scan_ev": 1.18, "levels": [{"charges": "+1/0", "above_valence_edge_in_hse06_ev": null, "below_conduction_edge_in_hse06_ev": null, "notes_on_hse06": ["Here there is no value, as a carrier is spread over the cell at charge 0."]}, {"charges": "0/−1", "above_valence_edge_in_hse06_ev": null, "below_conduction_edge_in_hse06_ev": null, "notes_on_hse06": ["Here there is no value, as a carrier is spread over the cell at charge 0 and −1."]}], "states_in_hse06": [{"charge": "+1", "unpaired_electrons": 0, "lowest_of_the_charges_tried_at_fermi_levels": "throughout the gap", "formation_energy_in_r2scan_ev": -5.86, "correction_included_in_hse06_ev": 0.04, "bonds_of_the_added_Ti": "O at 1.84, O at 1.89, O at 1.95, O at 2.01, O at 2.06, O at 2.22 Å", "unpaired_electrons_tried_in_either_method": [0], "starts": {"HSE06": 1, "r²SCAN": 6}, "largest_force_ev_per_angstrom": 0.04, "relaxed_positions_of_atoms_that_moved_over_0.15_angstrom": {"O42": [11.47, 8.07, 8.89], "O47": [2.29, 4.93, 4.78], "O50": [3.24, 7.97, 9.0], "O64": [2.17, 6.19, 7.52], "O67": [3.43, 5.6, -0.76], "O84": [2.08, 8.79, 6.36]}}, {"charge": "0", "unpaired_electrons": 1, "carriers": "some spread over the cell", "bonds_of_the_added_Ti": "O at 1.83, O at 1.89, O at 1.95, O at 2.00, O at 2.05, O at 2.22 Å", "atoms_with_most_spin": [{"atom": "In20", "spin": 0.02, "from_the_added_atom_angstrom": 8.1, "bonds": "O at 2.05, O at 2.10, O at 2.16, O at 2.22, O at 2.35 Å"}], "unpaired_electrons_tried_in_either_method": [1], "starts": {"HSE06": 2, "r²SCAN": 7}, "largest_force_ev_per_angstrom": 0.031, "relaxed_positions_of_atoms_that_moved_over_0.15_angstrom": {"O42": [11.48, 8.07, 8.89], "O47": [2.28, 4.93, 4.78], "O50": [3.24, 7.98, 9.0], "O64": [2.16, 6.19, 7.52], "O67": [3.42, 5.61, -0.75], "O84": [2.09, 8.79, 6.36]}}, {"charge": "−1", "unpaired_electrons": 0, "carriers": "some spread over the cell", "bonds_of_the_added_Ti": "O at 1.83, O at 1.89, O at 1.95, O at 2.00, O at 2.05, O at 2.21 Å", "other_minima": [{"uncorrected_energy_over_this_in_hse06_ev": 0.44, "unpaired_electrons": 2}, {"uncorrected_energy_over_this_in_hse06_ev": 0.45, "unpaired_electrons": 2}], "unpaired_electrons_tried_in_either_method": [0, 2], "starts": {"HSE06": 4, "r²SCAN": 11}, "largest_force_ev_per_angstrom": 0.024, "relaxed_positions_of_atoms_that_moved_over_0.15_angstrom": {"O42": [11.47, 8.08, 8.89], "O47": [2.27, 4.94, 4.79], "O50": [3.23, 7.99, 8.99], "O64": [2.16, 6.19, 7.53], "O67": [3.41, 5.62, -0.74], "O84": [2.09, 8.79, 6.36]}}]}